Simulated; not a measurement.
{"formula": "Li2Ga2GeS6", "space_group": "Fdd2", "property": "Seebeck coefficient against doping and temperature", "of": {"carriers": "holes"}, "method": {"name": "Boltzmann equation at a constant relaxation time, on r²SCAN's bands with spin–orbit coupling", "program": "The DFT code and BoltzTraP2 26.3.1", "known_error": "In our only tests with gaps over 1 eV in r²SCAN, on three oxides and TiCoSb, whose gaps reach 2.2 eV, it fell short of all 14 measured coefficients, typically by a third. Our checks add no k-points between the lines that a note describes, so a value can occasionally be off by several times what they show, above all where many bands cross near an edge, as in a supercell."}, "notes": ["Each mass is that of one parabolic band with as many holes and the same conductivity or Seebeck coefficient.", "The values without an axis are for grains of all orientations side by side.", "While one sign of carrier conducts, the coefficient depends on how the relaxation time changes with energy, and not on its length. The second set of values has scattering in proportion to the density of states, which in doped crystals missed measurements by more, nearly always falling short, and sometimes had the wrong sign.", "Doping only moves the Fermi level in the static crystal's bands, which is crude at 10²¹ per cm³. Phonon drag and polarons are left out, and whether the crystal can be so doped or so heated isn't calculated.", "The remaining notes are on the crystal's structure and ground state.", "The gap in r²SCAN is typically 20 to 30% too narrow, by our tests."], "caution": "Some of these results are doubtful; see the notes after them.", "values": {"net_doping_per_cm3": [1e+18, 1e+19, 1e+20, 1e+21], "seebeck_coefficient_microvolt_per_K": {"300 K": [538, 343, 172, 81], "600 K": [679, 481, 291, 133], "900 K": [752, 554, 358, 177]}, "seebeck_coefficient_with_scattering_by_density_of_states_microvolt_per_K": {"300 K": [457, 262, 86, -12], "600 K": [575, 377, 185, 30], "900 K": [651, 453, 257, 80]}, "seebeck_coefficient_by_axis_microvolt_per_K": {"a": {"300 K": [563, 368, 195, 82], "600 K": [691, 493, 300, 128], "900 K": [752, 553, 356, 170]}, "b": {"300 K": [524, 328, 149, 91], "600 K": [679, 482, 295, 168], "900 K": [772, 574, 380, 207]}, "c": {"300 K": [510, 314, 142, 72], "600 K": [654, 456, 268, 128], "900 K": [740, 542, 348, 176]}}, "conductivity_over_relaxation_time_1e18_per_ohm_m_s": {"300 K": [0.019, 0.18, 1.6, 9.2], "600 K": [0.011, 0.11, 1.0, 7.1], "900 K": [0.0068, 0.068, 0.66, 5.4]}, "conductivity_over_relaxation_time_by_axis_1e18_per_ohm_m_s": {"a": {"300 K": [0.028, 0.28, 2.6, 19], "600 K": [0.019, 0.19, 1.8, 14], "900 K": [0.012, 0.12, 1.2, 9.9]}, "b": {"300 K": [0.0083, 0.082, 0.68, 2.7], "600 K": [0.0043, 0.042, 0.39, 2.8], "900 K": [0.0029, 0.029, 0.28, 2.4]}, "c": {"300 K": [0.02, 0.19, 1.5, 5.9], "600 K": [0.0088, 0.087, 0.8, 4.9], "900 K": [0.0052, 0.052, 0.5, 3.9]}}, "fermi_level_below_the_valence_band_top_eV": {"300 K": [-0.1, -0.04, 0.04, 0.15], "600 K": [-0.28, -0.16, -0.03, 0.11], "900 K": [-0.49, -0.32, -0.14, 0.06]}, "conductivity_mass_in_electron_masses": {"300 K": [1.5, 1.5, 1.8, 3.1], "600 K": [2.7, 2.7, 2.8, 4.0], "900 K": [4.1, 4.1, 4.2, 5.2]}, "seebeck_mass_in_electron_masses": {"300 K": [1.4, 1.4, 1.6, 2.8], "600 K": [2.1, 2.1, 2.2, 2.6], "900 K": [2.5, 2.5, 2.5, 2.6]}, "highest_power_factor_over_relaxation_time_1e10_W_per_m_K2_s": {"300 K": 6.1, "600 K": 13, "900 K": 17}, "doping_at_that_power_factor_per_cm3": {"300 K": 9e+20, "600 K": 7e+20, "900 K": 1e+21}, "seebeck_coefficient_at_that_power_factor_microvolt_per_K": {"300 K": 86, "600 K": 157, "900 K": 177}, "with_a_coefficient_of_at_least_100_microvolt_per_K": {"highest_power_factor_over_relaxation_time_1e10_W_per_m_K2_s": {"300 K": 5.8}, "doping_at_that_power_factor_per_cm3": {"300 K": 5e+20}, "seebeck_coefficient_at_that_power_factor_microvolt_per_K": {"300 K": 101}}, "gap_of_these_bands_eV": 3.01}, "structure": {"cell": {"a": 12.245, "b": 22.861, "c": 6.861}, "sites": [["Li", "16b", 0.0824, 0.2035, 0], ["Ga", "16b", 0.1108, 0.1161, 0.5563], ["Ge", "8a", 0, 0, 0.2645], ["S", "16b", 0.0574, 0.427, 0.5796], ["S", "16b", 0.067, 0.3685, 0.1062], ["S", "16b", 0.1022, 0.2735, 0.692]], "relaxed_in": "r²SCAN", "starting_structure": "a calculated one from the Materials Project"}, "ground_state": {"method": "r²SCAN", "program": "dft", "energy_above_hull_meV_per_atom": 33, "magnetic_order": "none"}, "notes_on_the_results": {"notes": ["The bands have a gap of 3.01 eV, against a gap of 3.01 eV without spin–orbit coupling.", "Within 0.3 eV of their top, the valence bands have maxima at Γ (one valley), at the zone-boundary point k = (0, 1, 0) (one valley, 0.10 eV lower) and at Γ (one valley, 0.20 eV lower). Here k is in the reciprocal axes of the conventional cell. Valleys with a barrier of under 15 meV between them count as one. Where two bands cross, the interpolation can make the crossing look like a valley.", "The sums count the calculated bands' states within 1.2 eV of the band edges, with BoltzTraP2's limit on the Fermi function's argument (fd._FD_XMAX) set to 60. For the second set, our script finds the mean squared velocity at each energy in bins of 0.005 meV, on up to eight randomly shifted k-meshes.", "BoltzTraP2 interpolated the bands from 401 k-points that symmetry leaves distinct, and misses further points near the edges by about 2 meV. The crystal's lattice planes lie up to 11.4 Å apart, so each k-point near a band edge was put on a line of 16 across the zone, at right angles to those planes. As a check, the sums were repeated with lines of half as many, and with a Fourier series that is smoother from one line to the next, each time with other random shifts. That changes the given tables of Seebeck coefficients and conductivities by 4% or less, with a coefficient's size taken as at least 86 μV/K and at most 500.", "The highest power factor is sought among the dopings of 10¹⁷ to 10²¹ per cm³ that give the coefficient the carriers' own sign, and leave the Fermi level within 0.5 eV of the gap. At 900 K it is still rising at one of those limits. At 300 K its coefficient is under 100 μV/K in size, so the carriers' own conduction of heat would leave a poor thermoelectric."]}, "run_times": {"this_property": ["r²SCAN+SOC single point with band energies, 2 runs (22 atoms, 20 k-points): 24 s (bands at 27 k-points) and 75 s (bands at 110 k-points) on 16 vCPUs (AMD EPYC).", "r²SCAN+SOC single point with band energies, 2 runs (22 atoms, 20 k-points, bands at 155 k-points): 2.2 to 5.4 min each on 16 vCPUs (Intel Xeon).", "BoltzTraP2, band interpolation and Boltzmann transport, 3 runs (22 atoms, 32 bands): from 22 s to 30 s (both of those: 401 irreducible k-points) on 4 vCPUs (AMD EPYC), summing to 75 s.", "BoltzTraP2, band interpolation and search for valleys (22 atoms, 32 bands, 97 irreducible k-points): 2 s on 4 vCPUs (Intel Xeon).", "Together these used 2.6 vCPU-hours."]}}